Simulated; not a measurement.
{"formula": "Mn2Pd3Pt3", "space_group": "Pmmm", "property": "magnetocrystalline anisotropy and orbital moments", "method": {"name": "r²SCAN with spin–orbit coupling, in the projected form, by second variation, summed by tetrahedra", "program": "dft", "known_error": "On 20 ferromagnetic metals in our tests, given their measured structures and orders, it had the measured easy direction for 16 and the anisotropy constant within a factor of two for 10, but another order can reverse its sign. r²SCAN has no unique form for spins that can tilt. On 60 random magnets with small cells, in the DFT code but with smearing, older PAW data and coarser k-meshes, the spin–orbit part in its multicollinear form, which we trust less, differed from the projected form's by a median of 21%, and had the other sign for 6. In the projected form, second variation came within 10% of self-consistent runs for 56 of the 58 of those that had both."}, "notes": ["With so heavy an element, second variation can be a third off a self-consistent result.", "The anisotropy is for 0 K, and includes the dipolar energy. We haven't tested the orbital moments against measurements.", "An element's sites are numbered as they come in the structure.", "The remaining notes are on the crystal's structure and ground state.", "r²SCAN can give a metal moments that are too large, or that the real one lacks, and can choose the wrong order."], "values": {"anisotropy_constant_MJ_per_m3": 0.23, "anisotropy_energy_meV_per_magnetic_atom": 0.086, "easy_axis": "a", "hard_axis": "c", "direction_is_clear_of_the_k_point_error": true, "orbital_moments_μB": {"spins along a": {"Mn": 0.024, "Pd1": 0.01, "Pd3": 0.007, "Pt2": 0.036}, "spins along b": {"Mn": 0.02, "Pd1": 0.012, "Pd3": 0.007, "Pt2": 0.028}}}, "structure": {"cell": {"a": 3.903, "b": 3.912, "c": 7.792}, "sites": [["Mn", "2q", 0, 0, 0.2487], ["Pd", "1b", 0.5, 0, 0], ["Pd", "1d", 0.5, 0, 0.5], ["Pd", "1e", 0, 0.5, 0], ["Pt", "1g", 0, 0.5, 0.5], ["Pt", "2t", 0.5, 0.5, 0.2501]], "relaxed_in": "r²SCAN", "starting_structure": "a calculated one from the Alexandria database"}, "ground_state": {"method": "r²SCAN", "program": "dft", "energy_above_hull_meV_per_atom": 0, "magnetic_order": "antiferromagnetic"}, "notes_on_the_results": {"notes": ["In the calculated order, spins are parallel out to 3.88 Å, and opposed in 1/5 of the Mn–Mn pairs at 3.91 Å and in none at 5.50 Å. The real crystal's pattern can be another.", "Spin–orbit coupling is added to the collinear state by second variation. In r²SCAN the spin moments within atomic spheres are Mn ±4.11, Pd1 ±0.25, Pd3 ±0.24, Pt2 ±0.19 μB.", "The easiest direction is a. Spins along b cost 0.086 meV per magnetic atom more, and along c, the hardest, 0.513. The barrier between the first two is K = 0.231 MJ/m³, to within about 0.081 from the k-points and how they are summed.", "In meV per magnetic atom, the energy along b less that along a is made of +0.095 from spin–orbit coupling in second variation with smearing, −0.011 from removing the smearing and +0.003 from the dipolar fields between the atoms (without a sample's shape). Half the change in each element's spin–orbit energy is Mn +0.126, Pd −0.142, Pt +0.068. That splits what two elements cause together equally between them, and would add up to the first part if second order were exact. Here the shares add up to +0.052, which is far from it, so they are at best a rough guide to which element causes the anisotropy.", "Orbital moments are means over a site's atoms, projected on orthogonalised (Löwdin) atomic orbitals, in second variation, and positive where parallel to the atom's spin.", "The dipolar part is summed over the spin density of the run without spin–orbit coupling. It leaves out each atom's field on itself, taking an atom to be all the points that lie nearest to it.", "In its projected form, r²SCAN sees the spin density only along the direction that is being tested, so a tilt of the spins away from that direction has no exchange field.", "The finest k-mesh has 4,536 points. The directions' energies are summed on it by tetrahedra, which have no smearing but converge more slowly with the k-mesh. The density, the spin and orbital moments and the elements' shares have a Gaussian smearing of 0.1 eV. The PAW data and the cutoff, of 627 eV, are the defaults of the DFT code."]}, "run_times": {"this_property": ["r²SCAN single point (16 atoms, 168 k-points, spin-polarised): 73 s on 8 vCPUs (Intel Xeon).", "NumPy and SciPy, dipolar sum over the spin density: 10 s on 8 vCPUs (Intel Xeon).", "r²SCAN single point with force-theorem magnetic anisotropy, continued from the converged state, 2 runs (16 atoms, 168 k-points, spin-polarised): 8.7 min (1,344-point k-mesh for the non-self-consistent bands) and 22 min (4,536-point k-mesh for the non-self-consistent bands) on 8 vCPUs (Intel Xeon).", "Together these used 4.3 vCPU-hours."]}}